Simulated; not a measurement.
{"formula": "Ba2Pd2Al3", "space_group": "C2/m", "property": "optical response and colour of a metal", "method": {"name": "r²SCAN", "program": "dft", "known_error": "In our tests on 21 metals, its reflectance near 633 nm missed the measured one by 4 percentage points in the median, but by 19 to 28 in copper, TiN and AuAl₂, and in an earlier test by 38 in VN."}, "notes": ["The spectrum is that of independent particles, without local fields or spin–orbit coupling. The free electrons' damping isn't calculated, but taken as 0.1 eV. The transitions between bands are smeared by 0.1 eV, and their lifetimes, which would smooth peaks and dips, are left out.", "A reflectance is a flat surface's at normal incidence, and the colour is that of its mirror reflection in daylight. They and ε are means over polarisations. The film is free-standing and has that mean ε, and the sunlight is AM1.5G. The sphere is far smaller than the wavelength, and a value for a range is a mean over photon energy.", "The lowest plasmon is taken as the first energy at which ε₁ rises through zero with an ε₂ under 2, or under 5 if that zero is sharp. The strongest peak of energy loss can lie far higher. Over 8 eV ε₁ often grazes zero, so the plasmon can be many eV wide, and another zero could have counted. Its energy hasn't been tested against measurement."], "values": {"unscreened_plasma_energy_of_free_electrons_eV": 3.65, "least_unscreened_plasma_energy_over_polarisations_eV": 2.66, "polarisation_of_plasmon_and_onset": "in the direction in which the crystal conducts best", "lowest_plasmon_eV": 10.48, "interband_onset_eV": null, "reflectance_percent": {"450 nm": 44, "550 nm": 49, "633 nm": 53, "650 nm": 54}, "permittivity_at_633_nm": {"ε1": -3.5, "ε2": 12}, "interband_ε2": {"0.5 eV": 52, "0.75 eV": 37, "1 eV": 26, "1.25 eV": 19, "1.5 eV": 15, "2 eV": 12, "3 eV": 9.0, "5 eV": 4.8}, "plasmonic_quality_−ε1/ε2_at_633_nm": 0.28, "colour_CIELAB": {"L*": 76, "a*": 1, "b*": 6, "C*": 6}, "sunlight_absorbed_by_an_opaque_piece_percent": 44, "daylight_through_a_10_nm_film_percent": 37, "width_of_hyperbolic_range_eV": 0.0, "absorption_of_a_small_sphere_in_water_um2_per_um3": {"400 to 700 nm": 24, "700 to 1350 nm": 7.4}, "mean_interband_ε2_from_800_to_2500_nm": 28}, "structure": {"cell": {"a": 12.276, "b": 4.24, "c": 7.863, "beta": 123.33}, "sites": [["Ba", "4i", 0.3683, 0, 0.2393], ["Pd", "4i", 0.3759, 0, 0.7916], ["Al", "2a", 0, 0, 0], ["Al", "4i", 0.1642, 0, 0.428]], "relaxed_in": "r²SCAN", "starting_structure": "a calculated one from the Alexandria database"}, "ground_state": {"method": "r²SCAN", "program": "dft", "energy_above_hull_meV_per_atom": 26, "magnetic_order": "none"}, "notes_on_the_results": {"notes": ["The free electrons' plasma energy is 3.65 eV (4.7 along b, 3.3 perpendicular to the ab plane and 2.7 along a). The plasmon is given for light polarised in the direction in which the crystal conducts best. With the transitions between bands, the lowest plasmon lies at 10.48 eV, where that polarisation's ε₁ rises through zero and ε₂, with the free electrons' part, is 1.1.", "For light polarised in the direction in which the crystal conducts best, the ε₂ of the transitions between bands is already over 1 at 0.3 eV, the lowest energy that is looked at, so no onset is given. A clear window, in which it stays under 1 just above the plasmon, is looked for only where the plasmon lies under 5 eV.", "At 633 nm, by axis, ε is −9.2 + 12i along b, −1.3 + 14i at 17° from c and −0.10 + 11i at 17° from a. Depending on the polarisation, the reflectance runs from 42 to 65%, a contrast of 23 points.", "The absorption of a small sphere of it in water has no strong, clear peak between 0.5 and 5 eV, but rises to 89 μm² per μm³ by 5 eV. The sphere's plasmon needs ε₁ near −3.5 and a small ε₂.", "From 1.97 eV to 6.11 eV, ε₁ is negative for one polarisation and positive for another, and that is the widest of several such stretches. But to count as hyperbolic it has to be larger in size than ε₂ in both, and no such range is 0.05 eV wide. Within that stretch it comes nearest at 3.00 eV, where ε is −2.3 + 6.8i along b and 2.4 + 8.6i at 15° from c."]}, "run_times": {"this_property": ["r²SCAN single point with independent-particle optics (7 atoms, 360 k-points, 102 bands, k·p interpolation between the k-points): 78 s on 4 vCPUs (AMD EPYC)."]}}